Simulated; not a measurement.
{"formula": "Ca3Ag2Au", "space_group": "Cmmm", "property": "Mössbauer parameters", "of": {"nucleus": "197Au"}, "method": {"name": "r²SCAN", "program": "dft", "known_error": "Those of linear gold(I) were 11 to 38% too small, and those of square-planar gold(III) up to 1.9 mm/s off, most of all where the measured one is near zero."}, "notes": ["Spin–orbit coupling is left out, which can move the gradients at and beside Au. In our tests it moved some heavy elements' by next to nothing, and Bi's in Bi₂Se₃ by over half.", "Where the asymmetry is near 1, the signs and Vzz's axis say little.", "The line was fitted to shifts from −1.47 to +2.45 mm/s, so one outside that range may be further off."], "structure": {"cell": {"a": 5.171, "b": 15.603, "c": 3.644}, "sites": [["Ca", "2a", 0, 0, 0], ["Ca", "4i", 0, 0.3391, 0], ["Ag", "4j", 0, 0.1737, 0.5], ["Au", "2c", 0.5, 0, 0.5]], "relaxed_in": "r²SCAN", "starting_structure": "a calculated one from the Alexandria database"}, "values": {"sites": {"Au": {"isomer_shift_mm_per_s": null, "quadrupole_splitting_mm_per_s": 0.28, "Vzz_1e21_V_per_m2": 2.37, "asymmetry": 0.85, "Vzz_axis": "along b"}}}, "ground_state": {"method": "r²SCAN", "program": "dft", "energy_above_hull_meV_per_atom": 31, "magnetic_order": "none"}, "notes_on_the_results": {"notes": ["The parameters are for atoms at rest. Velocities are for the γ ray of 77.3 keV. The splitting has the sign of eQVzz, for the ground level's tabulated quadrupole moment Q of +547 mb (Stone, IAEA, INDC(NDS)-0833, 2021).", "At Au the isomer shift comes out as +6.58 mm/s.", "At Au, a coarser mesh of k-points changes the quadrupole splitting by 0.02 mm/s.", "By Löwdin's projections in the DFT code, Au's d orbitals hold 9.70 electrons, and dxy + dx²−y² − (dxz + dyz)/2 − dz² is 0.00, with z along the axis of Vzz. These counts move charge from anions to cations, so they compare only between sites with like neighbours, and to about 0.03 electron. A positive imbalance makes Vzz more positive, but uneven p orbitals, which aren't counted, often outweigh it.", "The isomer shift is against a source in Pt, from the density at the nucleus by a straight line that is fitted to the measured shifts of 12 sites. It misses those by nearly a fifth of their range, so the shift isn't given as a value."]}, "run_times": {"this_property": ["r²SCAN single point with electric field gradients (6 atoms, 2,688 k-points): 98 s on 4 vCPUs (Intel Xeon).", "r²SCAN single point with electric field gradients on a coarser k-mesh as a check (6 atoms, 1,152 k-points): 19 s on 4 vCPUs (Intel Xeon).", "r²SCAN single point (6 atoms, 640 k-points): 28 s on 4 vCPUs (AMD EPYC).", "Together these used 9.7 vCPU-minutes."]}}